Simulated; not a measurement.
{"formula": "FeAsP", "space_group": "Pmn2_1", "property": "infrared spectrum", "method": {"name": "r²SCAN, from the harmonic vibrations at Γ and the Born charges", "program": "dft", "known_error": "In our tests of r²SCAN on 200 measured infrared and Raman lines of 41 crystals, half of the frequencies were within 1.6% and nine in ten within 7%, soft ones worst, but no intensity was compared with a measurement."}, "notes": ["By symmetry, the optical modes are 3A2, seen in Raman spectra alone; and 5A1 + 2B1 + 5B2, seen in both Raman and infrared spectra.", "Only a few kinds of bond are examined in naming a mode's motion, so it may also stretch others.", "The lines are at their harmonic, transverse frequencies. Stability away from Γ wasn't calculated. Intensities are areas, averaged over directions and for a mole of the formula as it's written. A relative one has the largest as 100, and is null where symmetry forbids the line. Brackets give the direction of the field that is absorbed. Only the main shares of the kinetic energy are given.", "The remaining notes are on the crystal's structure and ground state.", "r²SCAN puts the magnetic metals Cr, Fe and Co too low in energy beside many of their compounds, so one that has been made can seem unstable, most of all where that element is among its competing phases."], "values": {"infrared_active_lines": 12, "strongest_line_cm-1": 304, "its_intensity_km_per_mol": 1138, "total_intensity_km_per_mol": 3010, "highest_polar_longitudinal_frequency_cm-1": 486, "lines": [{"frequency_cm-1": 141, "symmetry": "A2", "relative_intensity": null, "raman_active": true, "kinetic_energy": "As 98%"}, {"frequency_cm-1": 190, "symmetry": "B1 (∥ a)", "relative_intensity": 16, "raman_active": true, "kinetic_energy": "As 53%, P 24%, Fe 23%"}, {"frequency_cm-1": 195, "symmetry": "A1 (∥ c)", "relative_intensity": 3, "raman_active": true, "kinetic_energy": "As 78%"}, {"frequency_cm-1": 229, "symmetry": "B2 (∥ b)", "relative_intensity": 4, "raman_active": true, "kinetic_energy": "As 83%"}, {"frequency_cm-1": 235, "symmetry": "A2", "relative_intensity": null, "raman_active": true, "kinetic_energy": "P 56%, Fe 42%"}, {"frequency_cm-1": 266, "symmetry": "A2", "relative_intensity": null, "raman_active": true, "kinetic_energy": "Fe 57%, P 43%", "motion": "stretches Fe–P"}, {"frequency_cm-1": 269, "symmetry": "A1 (∥ c)", "relative_intensity": 15, "raman_active": true, "kinetic_energy": "Fe 56%, As 40%", "motion": "stretches Fe–As"}, {"frequency_cm-1": 292, "symmetry": "B2 (∥ b)", "relative_intensity": 0, "raman_active": true, "kinetic_energy": "Fe 97%", "motion": "stretches Fe–As and Fe–P"}, {"frequency_cm-1": 304, "symmetry": "B1 (∥ a)", "relative_intensity": 100, "raman_active": true, "kinetic_energy": "P 57%, Fe 42%", "motion": "stretches Fe–P"}, {"frequency_cm-1": 307, "symmetry": "A1 (∥ c)", "relative_intensity": 0, "raman_active": true, "kinetic_energy": "Fe 57%, As 26%, P 18%", "motion": "stretches Fe–As"}, {"frequency_cm-1": 310, "symmetry": "B2 (∥ b)", "relative_intensity": 33, "raman_active": true, "kinetic_energy": "As 53%, Fe 44%", "motion": "stretches Fe–As"}, {"frequency_cm-1": 367, "symmetry": "A1 (∥ c)", "relative_intensity": 13, "raman_active": true, "kinetic_energy": "P 84%"}, {"frequency_cm-1": 410, "symmetry": "B2 (∥ b)", "relative_intensity": 7, "raman_active": true, "kinetic_energy": "P 86%"}, {"frequency_cm-1": 419, "symmetry": "A1 (∥ c)", "relative_intensity": 32, "raman_active": true, "kinetic_energy": "P 66%, Fe 34%", "motion": "stretches Fe–P"}, {"frequency_cm-1": 445, "symmetry": "B2 (∥ b)", "relative_intensity": 40, "raman_active": true, "kinetic_energy": "P 82%, Fe 16%", "motion": "stretches Fe–P"}]}, "structure": {"cell": {"a": 2.797, "b": 5.095, "c": 5.797}, "sites": [["Fe", "2a", 0, 0.2327, 0], ["As", "2a", 0, 0.4207, 0.3725], ["P", "2a", 0, 0.0697, 0.6404]], "relaxed_in": "r²SCAN", "starting_structure": "a calculated one from the Alexandria database"}, "ground_state": {"method": "r²SCAN", "program": "dft", "energy_above_hull_meV_per_atom": 31, "magnetic_order": "none"}, "notes_on_the_results": {"notes": ["The Born charges, as means over directions and each element's atoms, are −5.81 for Fe, 2.75 for As and 3.06 for P. A line's dipole needn't follow from the mean Born charges, since their principal values run from −6.81 to −4.61 for Fe and from 2.19 to 3.46 for As.", "The remaining notes are on the crystal's structure and ground state.", "At its size, the gap in r²SCAN is typically 20 to 40% too narrow, by our tests, and can be under half the real one."]}, "run_times": {"this_property": ["r²SCAN DFPT Γ-point phonons, permittivity and Born charges with their ground state (6 atoms, 480 k-points, further k-points of its own for the field's response): 65 s on 16 vCPUs (Intel Xeon)."]}}